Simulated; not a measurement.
{"formula": "K2Sc2ZrSe6", "space_group": "C2/m", "property": "refractive index and optical absorption", "method": {"name": "r²SCAN+rVV10 by independent particles, moved to HSE06's gap, without excitons, local fields, phonons or spin–orbit coupling", "program": "dft", "known_error": "In our tests on 54 crystals with direct gaps over 1.2 eV, it missed the refractive index measured below the gap by 3% on average, while Abbe numbers were about a quarter too high, and absorption near the edge was often only half the measured."}, "notes": ["The onsets share the error of HSE06's gap. In our tests on 150 semiconductors to which it gave 1 to 4 eV, HSE06 missed the measured gap by 0.3 eV on average, and was up to about 1 eV too narrow in ionic ones.", "The remaining notes are on the crystal's structure and ground state.", "The gap in r²SCAN+rVV10 is typically 20 to 30% too narrow, by our tests."], "caution": "Some of these results are doubtful; see the notes after them.", "structure": {"cell": {"a": 6.739, "b": 11.662, "c": 8.027, "beta": 106.33}, "sites": [["K", "4g", 0, 0.1669, 0], ["Sc", "4h", 0, 0.3328, 0.5], ["Zr", "2c", 0, 0, 0.5], ["Se", "4i", 0.2675, 0, 0.3036], ["Se", "8j", 0.2329, 0.1648, 0.697]], "relaxed_in": "r²SCAN+rVV10", "starting_structure": "a calculated one from the Alexandria database"}, "values": {"refractive_index_at_long_wavelengths": 2.51, "electronic_permittivity": 6.3, "refractive_index_at_589_nm": 2.84, "refractive_index_at_589_nm_by_polarisation": {"perpendicular to the ab plane": 2.48, "along a": 3.01, "along b": 3.01}, "birefringence_at_long_wavelengths": 0.296, "birefringence_at_589_nm": 0.532, "abbe_number": null, "onset_of_direct_absorption_at_1_per_μm_eV": 2.57, "onset_above_band_gap_eV": 0.71, "onset_of_direct_absorption_at_10_per_μm_eV": 2.63, "direct_absorption_at_589_nm_per_μm": 0, "efficiency_of_an_ideal_solar_cell_0.5_μm_thick_by_direct_absorption_percent": 7.6}, "ground_state": {"method": "r²SCAN+rVV10", "program": "dft", "energy_above_hull_meV_per_atom": 0, "magnetic_order": "none"}, "notes_on_the_results": {"notes": ["Every transition is moved up by 0.57 eV, which makes the least direct gap 2.57 eV, as in HSE06. The band gap in HSE06 is 1.86 eV, and without phonons nothing is absorbed between the two.", "The transition across r²SCAN+rVV10's least direct gap, at Γ, is allowed: its Kane energy 2|p|²/m is 2.16 eV, as a mean over polarisations. Several states lie at each end, and the Kane energy is summed over those at one end.", "Some polarisation reaches 1 per μm at 2.57 eV, and at 2.94 eV all of them do, a spread of 0.37 eV. The first polarisation lies along a and the last perpendicular to the ab plane, 90° apart.", "Up to 10 eV, the mean ε₂, smoothed by 0.1 eV, has peaks of 10 at 3.2 eV, 8.5 at 5.3 eV and 5.2 at 8.5 eV.", "The mean index rises by 0.6317 from 656 to 486 nm, for an Abbe number of 2.9, which doesn't count, since the crystal absorbs at or near those wavelengths.", "Sunlight (AM1.5G) offers 18.1 mA/cm² above the band gap of 1.86 eV, of which a film 500 nm thick on a mirror, with no reflection at its front, absorbs 5.4 by direct transitions. With only the radiative loss of a perfect absorber with that gap, a film's efficiency would be 7.6%. With so indirect a gap a real film also absorbs with a phonon's help, as silicon does, and could be far more efficient.", "Spin–orbit coupling, which is left out, narrows the least direct gap by 0.19 eV, and may move the onsets by as much."]}, "run_times": {"this_property": ["HSE06 single point with band energies (11 atoms, 48 k-points, bands at 4 k-points): 36 s on 16 vCPUs (Intel Xeon).", "r²SCAN+rVV10 single point with independent-particle optics (11 atoms, 63 k-points, 144 bands, k·p interpolation between the k-points): 2.2 min on 4 vCPUs (Intel Xeon).", "r²SCAN+rVV10 single point with independent-particle optics (11 atoms, 63 k-points, 1 k-point for the optics, 36 empty bands): 65 s on 4 vCPUs (Intel Xeon).", "Together these used 23 vCPU-minutes."]}}